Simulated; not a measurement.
{"formula": "CaLa2NpN4", "space_group": "Fmm2", "property": "Mössbauer parameters", "of": {"nucleus": "237Np"}, "method": {"name": "r²SCAN", "program": "dft", "known_error": "In our tests its isomer shifts missed 6 measured ones by 6 mm/s on average, of a range of 92."}, "notes": ["The parameters are for atoms at rest. They are calculated with harder PAW data than usual. Velocities are for the γ ray of 59.54 keV. The coupling is eQVzz, for the ground level's tabulated quadrupole moment Q of +3886 mb (Stone, IAEA, INDC(NDS)-0833, 2021).", "The isomer shift is against NpAl₂, from the density at the nucleus by a straight line that is fitted to the measured shifts of 6 sites. So few sites, of which only one is in a metal, make the known error itself unsure. The one of Np(VI) was missed by 16 mm/s when it was left out of the fit. We haven't compared this nucleus's calculated couplings with measured ones.", "Spin–orbit coupling is left out, which can move the gradients at and beside Np. In our tests it moved some heavy elements' by next to nothing, and Bi's in Bi₂Se₃ by over half.", "The gradients are those of the magnetic state, whose order, uneven filling of the orbitals or slight distortion can give a site a gradient or an asymmetry that the structure's symmetry forbids.", "The remaining notes are on the crystal's structure and ground state.", "A partly filled 5f shell has several states in r²SCAN, and a calculation can end in one that is up to 0.1 eV per atom above the lowest, with another gap and another ranking of the magnetic orders.", "The ground state's moments on neptunium are the spins alone, without the orbital moments that spin–orbit coupling brings. The real moments on neptunium, and their order, may be quite different, or they may vanish.", "r²SCAN puts the filled 5f levels of neptunium too high and the empty ones too low, so the real gap may be much wider than r²SCAN's.", "With spin–orbit coupling a gap in r²SCAN is usually too narrow, so it needn't be nearer the real one than the gap without.", "r²SCAN can choose the wrong magnetic order, or give one to a crystal that really has none."], "caution": "The crystal's structure or ground state is in some doubt; see the notes after the results.", "structure": {"cell": {"a": 7.302, "b": 10.283, "c": 7.306}, "sites": [["Ca", "4a", 0, 0, 0], ["La", "8b", 0.25, 0.25, 0.2445], ["Np", "4a", 0, 0, 0.4864], ["N", "8c", 0, 0.2211, 0.4991], ["N", "8d", 0.2339, 0, 0.2812]], "relaxed_in": "r²SCAN", "starting_structure": "a calculated one from the Alexandria database"}, "values": {"sites": {"Np": {"isomer_shift_mm_per_s": -15, "quadrupole_coupling_mm_per_s": null}}}, "ground_state": {"method": "r²SCAN", "program": "dft", "energy_above_hull_meV_per_atom": 40, "magnetic_order": "ferromagnetic", "kind_of_order_is_decided_in_this_method": false}, "notes_on_the_results": {"notes": ["At Np the calculation gives a quadrupole coupling eQVzz of −71.02 mm/s, from Vzz = −36.3 towards a neighbouring N and η = 0.31, with Vzz in 10²¹ V/m².", "No quadrupole coupling is given as a value, since the f shell may be partly filled, and this calculation can't be relied on for which of its orbitals are filled.", "No hyperfine field is given, since at Np it usually comes mostly from the 5f electrons' orbital moment, which needs spin–orbit coupling.", "The remaining notes are on the crystal's structure and ground state.", "The magnetic order is undecided, since an order that lay near or below parallel spins in rougher runs has no final run on this structure.", "A distortion to a lower symmetry shifts atoms by up to 0.04 Å, which is averaged out in the structure that is given."]}, "run_times": {"this_property": ["r²SCAN single point with electric field gradients (16 atoms, 140 k-points, spin-polarised, 800 eV cutoff): 7.5 min on 16 vCPUs (Intel Xeon)."]}}